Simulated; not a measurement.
{"formula": "Tl3ScS3", "space_group": "P2_1/m", "property": "Bader charges", "method": {"name": "r²SCAN+rVV10, with Bader's analysis of the density", "program": "our DFT code", "known_error": "In our tests on over 100 crystals, our DFT code's and VASP's mean charges of an element differed by 0.01 e in the median, and by about 0.3 e at most, in perchlorates, where our DFT code's match a calculation with all the electrons."}, "notes": ["Sites are numbered by element in the order of the structure's list, and are given only where an element's atoms differ by 0.05 e or more.", "A Bader charge is not an oxidation state: in a salt it's usually smaller, and in an alloy it also counts how the atoms share the space.", "Our own script averages the atoms' charges, and gives any maximum of the density on a bond between two like atoms of a non-metal or metalloid to those atoms.", "The values leave out spin–orbit coupling.", "The remaining notes are on the crystal's structure and ground state.", "Without spin–orbit coupling, a narrow gap in r²SCAN+rVV10 of a compound of Sb, Te, Hg or Tl can be too wide as well as too narrow."], "values": {"mean_charges_e": {"Tl": 0.53, "Sc": 1.87, "S": -1.15}, "charges_of_unlike_sites_e": {"Tl1": 0.57, "Tl2": 0.49, "Tl3": 0.53, "S1": -1.16, "S2": -1.24, "S3": -1.06}, "mean_basin_volumes_Å3": {"Tl": 31.1, "Sc": 10.2, "S": 26.4}}, "structure": {"cell": {"a": 8.428, "b": 3.839, "c": 11.313, "beta": 93.29}, "sites": [["Tl", "2e", 0.1118, 0.25, 0.3533], ["Tl", "2e", 0.1576, 0.25, 0.8624], ["Tl", "2e", 0.6603, 0.25, 0.8786], ["Sc", "2e", 0.6112, 0.25, 0.3851], ["S", "2e", 0.1785, 0.25, 0.6055], ["S", "2e", 0.5981, 0.25, 0.6125], ["S", "2e", 0.5911, 0.25, 0.156]], "relaxed_in": "r²SCAN+rVV10", "starting_structure": "a calculated one from the Alexandria database"}, "ground_state": {"method": "r²SCAN+rVV10", "program": "our DFT code", "energy_above_hull_meV_per_atom": 0, "magnetic_order": "none"}, "run_times": {"this_property": ["Our DFT code, r²SCAN+rVV10 single point with Bader charges (14 atoms, 120 k-points): 15 s on 16 vCPUs (Intel Xeon)."]}}